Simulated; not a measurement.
{"formula": "Lu6Ge4O17", "space_group": "P2/c", "property": "point defect", "of": {"defect": "Ge vacancy", "site": ["Ge", "4g", 0.2764, 0.0761, 0.229]}, "method": {"name": "r²SCAN supercell at one k-point, searched from several starting structures in PBEsol, corrected for its size, and set against HSE06's band edges", "program": "VASP 6.6.1, with our DFT code for the band edges and the permittivity, and pydefect 0.10.1 for the correction", "known_error": "This sort of defect wasn't checked systematically, but donors' levels deeper than 0.1 eV were 0.4 eV from measured ones on average, and anion vacancies' 0.6 eV; formation energies were 0.5 eV off for Schottky and Frenkel pairs, nearly all in halides, and a like calculation of neutral oxygen vacancies was 0.8 eV off."}, "notes": ["Only the nearest neighbours are listed, so longer bonds may be left out.", "The remaining notes are on the crystal's structure and ground state.", "The gap in r²SCAN is typically 20 to 30% too narrow, by our tests."], "caution": "Some of these results are doubtful; see the notes after them.", "values": {"stable_charges": null, "transition_levels": null, "formation_energy_with_fermi_level_at_valence_band_top_eV": null, "formation_energy_with_fermi_level_in_mid_gap_eV": null}, "structure": {"cell": {"a": 10.89, "b": 6.868, "c": 10.528, "beta": 111.58}, "sites": [["Lu", "4g", 0.073, 0.1617, 0.4266], ["Lu", "4g", 0.3304, 0.4053, 0.6946], ["Lu", "4g", 0.4515, 0.2533, 0.0256], ["Ge", "4g", 0.117, 0.3613, 0.8967], ["Ge", "4g", 0.2764, 0.0761, 0.229], ["O", "2e", 0, 0.5296, 0.25], ["O", "4g", 0.0549, 0.1558, 0.9488], ["O", "4g", 0.1286, 0.1426, 0.2482], ["O", "4g", 0.1461, 0.4477, 0.5128], ["O", "4g", 0.2573, 0.1122, 0.6119], ["O", "4g", 0.2597, 0.3239, 0.8623], ["O", "4g", 0.344, 0.2764, 0.1722], ["O", "4g", 0.4005, 0.0222, 0.3872], ["O", "4g", 0.4855, 0.4229, 0.6126]], "relaxed_in": "r²SCAN", "starting_structure": "a measured one from the Crystallography Open Database"}, "ground_state": {"method": "r²SCAN", "program": "our DFT code", "energy_above_hull_meV_per_atom": 14, "magnetic_order": "none"}, "notes_on_the_results": {"notes": ["Charges from +2 to −4 were calculated, in a supercell of 108 atoms whose images lie 12.0 Å apart. There, at one mean-value k-point, away from Γ, VASP relaxed 66 defect structures with PBEsol, and then, with r²SCAN, the best at each charge that the defect held. A relaxation stops, often at its first step in the second functional, once it is predicted to gain under 4 meV more in the first or 8 meV in the second, and that gain is counted. One that runs out of steps may have up to 50 meV left. The size correction (after Kumagai and Oba) uses a static permittivity of 9.1 to 12.0 by axis. Of two sites it is on the one that is lowest at a charge of −4, by 0.27 eV in PBEsol. Its other charges were started only there, and on another site its levels may differ.", "The band edges are HSE06's, by our DFT code, 5.4 eV apart. Aligned by the mean electrostatic potential, HSE06's valence-band top lies 0.88 eV below r²SCAN's, and its conduction-band bottom 0.36 eV above r²SCAN's, whose gap is 4.14 eV with the supercell's settings. Unless it is said below, a deep level stays put while those edges move, so its depth changes by that edge's shift.", "The defect's levels aren't settled, since r²SCAN puts Lu's 4f levels so high that they make much of the valence-band top, and would take a hole that belongs elsewhere.", "What follows is what came out all the same, and none of it is settled. As the Fermi level rises through the gap, the defect's charge goes from +2 to +1, then −1, then −3, then −4. (+2/+1) lies 1.18 eV above the valence-band top and 4.19 eV below the conduction-band bottom. (+1/−1) lies 2.01 eV above the valence-band top and 3.37 eV below the conduction-band bottom. It takes more than one electron at once, but there the charge 0 lies 0.05 eV higher, so near that a negative U isn't shown. (−1/−3) lies 3.05 eV above the valence-band top and 2.32 eV below the conduction-band bottom. It takes more than one electron at once, but there the charge −2 lies 0.02 eV higher, so near that a negative U isn't shown. (−3/−4) lies 3.25 eV above the valence-band top and 2.13 eV below the conduction-band bottom.", "At a charge of −4, one Lu atom nearby moves 1.0 Å towards the site, and then has 5 O at 2.10 to 2.31 Å, while one other Lu atom moves 0.7 Å towards the site. At a charge of −3, with one unpaired electron and 79% of the atoms' spin on one O, one Lu atom nearby moves 1.2 Å towards the site, and then has 5 O at 2.09 to 2.31 Å. At a charge of −1, with one unpaired electron and 94% of the atoms' spin on two O, one O atom nearby moves 2.2 Å, into the empty site, and then has 1 O at 1.37 Å. At a charge of +1, with one unpaired electron and 77% of the atoms' spin on three O, one O atom nearby moves 1.9 Å, into the empty site, and then has 2 O at 1.39 Å. At a charge of +2, one O atom nearby moves 1.7 Å, into the empty site, and then has 2 O at 1.42 Å, while one other O atom moves 1.2 Å towards the site, and 4 atoms have between them formed 3 O–O bonds of 1.42 to 1.48 Å.", "At a charge of −2 it can rearrange, but the best such structure that was found misses being stable by 0.02 eV where it comes nearest: one O atom nearby moves 1.3 Å, and then has 1 O at 1.45 Å.", "Formation energy, not settled: 5.13 eV with the Fermi level in mid-gap (2.61 eV at the valence-band top and −4.33 eV at the conduction-band bottom), under the conditions of growth that favour the defect most, with a chemical potential, counted from the element at 0 K, of −3.75 eV for Ge, in equilibrium with O₂ gas at 1000 K and 1 bar, solid Lu₂O₃ from the Materials Project and solid Lu₂Ge₂O₇ (structure by analogy). Under the conditions that favour it least, it costs 3.75 eV more. Where the energy is below zero, the defect would form until it had moved the Fermi level. These energies put the crystal 14 meV per atom above its competing phases of other formulas, which is within the functional's error, so it is taken as level with them, which narrows the chemical potentials' range or fixes them.", "At a charge of −3 the defect can capture a hole from the valence-band top, which frees 3.03 eV. Its luminescence isn't settled, since its levels aren't, so these numbers are only for information. The atoms then rearrange, by 14.0 amu^½ Å in mass-weighted distance, and give 1.99 eV to phonons, so the emission peaks at 1.04 eV. Of that relaxation, 0.29 eV is the correction for the cell's size, mostly for the ions' polarisation beyond it. The motion and its forces are only those within the cell. An atom moves by 1.5 Å or more, so that distance is too long if a like site lies nearer. By the forces that set off that motion, the phonons' mean energy is 16 meV, and so the Huang–Rhys factor is 125. That makes the band 0.42 eV wide at half its height in the cold, and 0.77 eV at 300 K. The two states' parabolas cross 0.14 eV up, which is the classical barrier to capture without light. Any error in HSE06's gap passes into these energies. This capture is at the level (−2/−3), 3.03 eV above the valence-band top and 2.34 eV below the conduction-band bottom. That isn't among the levels above, since the state at a charge of −2 misses being stable by 0.02 eV where it comes nearest. In that state, one O atom nearby moves 1.3 Å, and then has 1 O at 1.45 Å.", "At a charge of 0 at least one starting structure didn't settle, or rearranged the whole cell, and is left out. At a charge of −2 or above, the vacancy's holes can bond the anions around it in many ways. So further starting structures brought those anions together, or moved one towards the empty site. The most promising new structures, if any, were also relaxed in r²SCAN, and count where it finds them clearly lower. A still lower one isn't ruled out."]}, "run_times": {"this_property": ["Our DFT code, r²SCAN single point (54 atoms, 18 k-points): 12 s on 16 vCPUs (AMD EPYC).", "Our DFT code, HSE06 single point with band energies (54 atoms, 12 k-points, bands at 2 k-points): 5.2 min on 32 vCPUs (AMD EPYC).", "Our DFT code, r²SCAN single point with band energies (54 atoms, 45 k-points, bands at 4 k-points): 24 s on 16 vCPUs (AMD EPYC).", "Our DFT code, r²SCAN DFPT Γ-point phonons, permittivity and Born charges with their ground state (54 atoms, 18 k-points, further k-points of its own for the field's response): 8.8 min on 16 vCPUs (AMD EPYC).", "pydefect, finite-size charge corrections, 58 runs: 2 to 4 s each on 4 vCPUs, summing to 2.4 min.", "Its runs, timed or not, include those on the perfect crystal, and any on an element, but not those behind its hull of competing phases."]}}